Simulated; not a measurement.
{"formula": "Ag3Bi2SnTe6", "space_group": "C2/m", "property": "plasma frequency and Fermi velocity", "method": {"name": "r²SCAN+rVV10", "program": "The DFT code and BoltzTraP2 26.3.1", "known_error": "In our tests on 28 metals, its plasma frequencies missed the measured ones by 13% in the median and were mostly too high, most of all in the magnets Fe and FeSn, at 1.7 and 2.6 times the measured."}, "notes": ["BoltzTraP2 interpolated the bands from 457 irreducible k-points. The sums over the Fermi surface are at 300 K, without spin–orbit coupling. The plasma frequency is Drude's, unscreened. All electrons are taken to have one mean free path λ, which isn't calculated. Correlations that make electrons heavier are left out."], "values": {"plasma_frequency_eV": 2.79, "rms_fermi_velocity_1e5_m_per_s": 7.02, "resistivity_times_mean_free_path_1e-16_ohm_m2": 45.4, "lowest_plasma_frequency_eV": 2.56, "highest_plasma_frequency_eV": 3.14, "resistivity_times_mean_free_path_along_best_axis_1e-16_ohm_m2": 37.1, "resistivity_times_mean_free_path_along_worst_axis_1e-16_ohm_m2": 52.8}, "structure": {"cell": {"a": 18.736, "b": 4.341, "c": 8.581, "beta": 102.31}, "sites": [["Ag", "2a", 0, 0, 0], ["Ag", "4i", 0.3323, 0, 0.6647], ["Bi", "4i", 0.3344, 0, 0.1675], ["Sn", "2c", 0, 0, 0.5], ["Te", "4i", 0.1627, 0, 0.0955], ["Te", "4i", 0.1695, 0, 0.5732], ["Te", "4i", 0.4948, 0, 0.7564]], "relaxed_in": "r²SCAN+rVV10", "starting_structure": "a calculated one from the Alexandria database"}, "ground_state": {"method": "r²SCAN+rVV10", "program": "dft", "energy_above_hull_meV_per_atom": 14, "magnetic_order": "none"}, "notes_on_the_results": {"notes": ["The plasma frequency is 3.14 eV at 13° from the normal to the bc plane, 2.63 along b and 2.56 at 13° from c, with a root mean square of 2.79. On their own k-mesh, these sums have 0.17 states per eV and atom at the Fermi level.", "The resistivity times λ is 37.1 × 10⁻¹⁶ Ω m² at 11° from the normal to the bc plane, 49.7 along b and 52.8 at 11° from c, with a harmonic mean of 45.4."]}, "run_times": {"this_property": ["r²SCAN+rVV10 single point with band energies, 5 runs (12 atoms, 162 k-points): from 19 s (bands at 69 k-points) to 55 s (bands at 457 k-points) on 16 vCPUs, summing to 2.5 min.", "BoltzTraP2, band interpolation and Boltzmann transport, 3 runs (12 atoms): from 4 s (5 bands, 69 irreducible k-points) to 7 s (7 bands, 457 irreducible k-points) on 4 vCPUs (Intel Xeon), summing to 15 s.", "Together these used 40 vCPU-minutes."]}}